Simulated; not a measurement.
{"film": "amorphous Sc₂O₃", "guest": "Mn", "charge": "0", "method": "Plane-wave PAW DFT in our DFT code, at Γ, in fixed periodic cells with one added atom of the guest. Many starts were proposed by a learned potential, and r²SCAN found every structure here, with a cutoff of 330 eV, coarse grids and a held total spin. Energies are single points at those structures, with a free spin and the program's search for lower electronic states, in r²SCAN, r²SCAN+rVV10 and PBEsol at 570 eV, and in HSE06 and DD-PBE0 at 510 eV. (The cutoffs are smooth, and the program's warnings quote their upper ends, 10% higher.) Another method may prefer another site, spin or path than r²SCAN's. DD-PBE0 is PBE0 with 1/ε∞ of exact exchange, here 0.23. A full shell with a wide gap was tested for a magnetic state only in r²SCAN. There is no spin–orbit coupling, and no thermal or zero-point term. A cell's highest filled and lowest empty Kohn–Sham levels are given where they lie at the guest, shifted for its images, which can put them outside the gap.", "cells": "The film is modelled by 6 periodic cells, with no surface, which were chosen from 11 for a low energy and a wide gap. First the learned potential PET-MAD-S 1.6 quenched them from the melt at a median rate of about 300 K/ps, with springs to keep hot anions from pairing. r²SCAN, in an earlier build of our DFT code, then aged each by keeping whichever of over 100 local disturbances lowered it, and r²SCAN+rVV10 relaxed it to zero stress. This record uses 2 of them.", "check_against_measurements": "This film and charge haven't been checked. In the method's main check, which it missed, singly charged ions' barriers in SiO₂ and As₂Se₃ were about a quarter too low. Six looser comparisons were from 56% too low to 31% too high, and four disputed or doubtful measurements were missed by factors of 2 to 9.", "known_errors": "Cells' barriers scatter by a median 21% of their mean. A missed chain leaves a barrier too high, and a missed site too low. Searched twice as hard from another seed, 11 barriers under 2.8 eV moved by a mean of 7% (37% at worst). Higher ones are usually too high: 11 moved by a mean of 12% (39% at worst), mostly downwards. The RPA, at r²SCAN's structures, differed from 113 full shells' barriers by a mean of 4%, and VASP's r²SCAN from 14 barriers by 1%. In cells four times as large, 9 barriers at charge +1 moved by a mean of 1.4%, and 3 other saddles weren't found again. Real films have rarer and deeper traps, and other defects, than a few small cells do.", "film_alone": {"atoms_in_a_cell": {"O": 63, "Sc": 42}, "density_g_per_cm3": 3.88, "r²SCAN_permittivity_at_Γ_as_a_median_of_three_cells": {"static": 20.17, "optical": 4.29}, "gap_at_Γ_eV": {"r²SCAN": 4.35, "r²SCAN+rVV10": 4.34, "PBEsol": 3.83, "HSE06": 5.58, "DD-PBE0": 6.14}}, "definitions": "A cell's barrier is the highest top on the lowest chain of hops found that takes the guest from its lowest site to a site at least 10 Å away, and counts from the lowest site. The search, in r²SCAN, pulled the guest from the low sites in many directions, ran elastic bands between some of them, converged the saddles that mattered, and relaxed to both sides of each. The other methods were run only at the first site and r²SCAN's one or two highest tops, so they can miss their own highest. It's that atom's own barrier, with no field and no other defect. The charge is the whole cell's, and the barrier has no correction for its images. The film's strain energy is that of its atoms as they stand, with the guest taken away, over the untouched film. Its lasting change compares the last site with the first, each emptied and relaxed. Two of the film's atoms count as bonded up to 0.33 Å over their covalent radii's sum, unless both are Si, Ge, B or P and they share two or more N, O or C neighbours. A bond is listed as broken or made only if their distance also changes by over 0.5 Å, and a metal's contacts with metals, Si or Ge aren't listed.", "this_charge's_mean_energy_over_the_stablest_at_mid-gap_eV": {"r²SCAN": 2.46, "HSE06": 3.01}, "mean_barrier_eV": {"r²SCAN": 2.31, "r²SCAN+rVV10": 2.32, "PBEsol": 2.03, "HSE06": 2.4, "DD-PBE0": 2.38}, "methods_spread_percent_of_r²SCAN's": 16, "methods_agree_on_the_cells'_order": true, "rates": {"about": "log₁₀ of the rate a second of such a move, from each method's mean barrier, with an assumed prefactor of 10¹³ a second, no field, and the film and the charge unchanged. An error of 0.2 eV is 1.5 powers of ten at 400 °C.", "100 °C": {"r²SCAN": -18.2, "r²SCAN+rVV10": -18.3, "PBEsol": -14.4, "HSE06": -19.4, "DD-PBE0": -19.1, "r²SCAN's_slowest_and_fastest_cells": [-24.4, -12.0]}, "400 °C": {"r²SCAN": -4.3, "r²SCAN+rVV10": -4.4, "PBEsol": -2.2, "HSE06": -5.0, "DD-PBE0": -4.8, "r²SCAN's_slowest_and_fastest_cells": [-7.8, -0.9]}}, "by_cell": {"cell 1": {"search": "571 pulls and 23 bands met 129 sites and 30 converged saddles, in 14,346 force calls, of which the last 3,612 gained little or nothing.", "barrier_eV": {"r²SCAN": 2.77, "r²SCAN+rVV10": 2.81, "PBEsol": 2.1, "HSE06": 3.01, "DD-PBE0": 2.96}, "r²SCAN": {"lowest_site": {"film's_bonds_changed": {"broken": {"Sc–O": 12}, "made": {"Sc–O": 11}}, "neighbours_Å": "O 2.02, O 2.08, O 2.09, O 2.24, O 2.64, Sc 2.89", "guest's_Bader_charge_e": 0.95, "cell's_moment_μB": 3.0, "guest's_Hirshfeld_moment_μB": 3.95, "film's_strain_energy_eV": 2.68, "atoms_within_3.6_Å_of_the_guest_xyz": "O 1.55 1.16 -0.54; O -1.39 -0.28 1.52; O 0.78 -1.17 -1.55; O 1.05 -1.47 1.33; O -1.12 2.39 0.16; Sc -1.99 1.36 -1.59; Sc 1.39 -2.66 -0.28; Sc -0.75 -2.39 1.80; O 1.14 1.55 2.43; Sc 0.58 2.93 -0.99; Sc -2.92 -1.17 0.24; Sc 2.63 -0.18 -1.79; Sc -0.84 -1.33 -2.84; Sc -0.43 0.51 3.22; Sc 2.81 1.66 1.01; O -0.44 -3.39 0.16; O -2.27 -2.06 -1.56; O -0.31 2.17 -2.69"}, "highest_top": {"distance_from_the_lowest_site_Å": 3.0, "film's_bonds_changed_since_then": {"broken": {"Sc–O": 8}, "made": {"Sc–O": 8}}, "neighbours_Å": "O 1.94, O 1.99, O 2.07, Sc 2.38, Sc 2.43", "guest's_Bader_charge_e": 0.67, "cell's_moment_μB": 3.0, "guest's_Hirshfeld_moment_μB": 3.16, "highest_filled_level": {"over_the_film's_valence_edge_eV": 3.15, "share_on_the_guest": 0.42}, "film's_strain_energy_eV": 2.67, "atoms_within_3.6_Å_of_the_guest_xyz": "O 1.77 0.78 -0.12; O -1.33 -0.54 -1.38; O -1.78 0.02 1.07; Sc 1.70 -1.02 1.31; Sc -1.80 1.44 -0.75; O -0.45 2.69 0.15; Sc -0.50 0.73 2.62; O 0.61 -2.61 0.65; O 1.22 -0.92 -2.70; Sc -2.42 -1.97 -0.49; Sc 1.10 2.71 -1.27; Sc 2.76 -0.20 -1.63; O -0.39 2.00 -2.54; O 0.77 -0.84 3.16; O 1.28 1.91 2.53; Sc -0.70 -1.65 -2.93"}, "hops": [{"top_eV": 2.14, "neighbours_at_the_top_Å": "O 1.88, O 1.95, O 2.24, Sc 2.41, O 2.64", "next_site_eV": 0.34, "neighbours_there_Å": "O 1.94, O 1.98, O 2.19, O 2.20, O 2.33, O 2.62", "guest_moves_Å": 7.7, "film's_largest_move_Å": 3.0, "lesser_sites_passed": 5}, {"top_eV": 2.3, "neighbours_at_the_top_Å": "O 1.96, O 2.03, O 2.31, O 2.35, O 2.45, Sc 2.60", "next_site_eV": 1.03, "neighbours_there_Å": "O 1.89, O 1.90, O 2.34, O 2.39, Sc 2.71", "guest_moves_Å": 4.1, "film's_largest_move_Å": 1.9, "lesser_sites_passed": 1}, {"top_eV": 1.79, "neighbours_at_the_top_Å": "O 1.88, O 2.00, Sc 2.37, O 2.43, O 2.47, O 2.61", "next_site_eV": 1.15, "neighbours_there_Å": "O 1.87, O 1.88, O 2.06, Sc 2.58, O 2.62, Sc 2.63", "guest_moves_Å": 2.3, "film's_largest_move_Å": 0.6}, {"top_eV": 2.15, "top_is": "the highest point of a pull or a band, as no saddle converged", "neighbours_at_the_top_Å": "O 1.85, O 1.98, O 2.33, Sc 2.44, O 2.54, O 2.60", "next_site_eV": 0.58, "neighbours_there_Å": "O 1.96, O 1.97, O 2.17, O 2.27", "guest_moves_Å": 2.1, "film's_largest_move_Å": 1.3, "lesser_sites_passed": 2}, {"top_eV": 2.77, "neighbours_at_the_top_Å": "O 1.94, O 1.99, O 2.07, Sc 2.38, Sc 2.43", "next_site_eV": 0.41, "neighbours_there_Å": "O 1.96, O 1.99, O 2.26, O 2.31, O 2.33, O 2.40", "guest_moves_Å": 3.6, "film's_largest_move_Å": 2.3, "lesser_sites_passed": 6}, {"top_eV": 2.14, "neighbours_at_the_top_Å": "O 1.88, O 1.95, O 2.24, Sc 2.41, O 2.64", "next_site_eV": 0.0, "neighbours_there_Å": "O 2.02, O 2.08, O 2.09, O 2.24, O 2.64, Sc 2.89", "guest_moves_Å": 7.5, "film's_largest_move_Å": 2.9, "lesser_sites_passed": 4}], "film's_bonds_changed_at_the_end": "none", "lasting_change_in_the_film_eV": 0.0}}, "cell 2": {"search": "284 pulls and 16 bands met 106 sites and 29 converged saddles, in 9,229 force calls, of which the last 3,963 gained little or nothing.", "barrier_eV": {"r²SCAN": 1.85, "r²SCAN+rVV10": 1.83, "PBEsol": 1.96, "HSE06": 1.8, "DD-PBE0": 1.81}, "r²SCAN": {"lowest_site": {"film's_bonds_changed": "none", "neighbours_Å": "O 1.85, O 1.90, O 2.23, O 2.61", "guest's_Bader_charge_e": 0.5, "cell's_moment_μB": 3.0, "guest's_Hirshfeld_moment_μB": 3.07, "highest_filled_level": {"over_the_film's_valence_edge_eV": 3.4, "share_on_the_guest": 0.61}, "film's_strain_energy_eV": 1.39, "atoms_within_3.6_Å_of_the_guest_xyz": "O -0.02 -0.04 -1.85; O -0.69 -0.06 1.77; O 2.02 -0.10 0.93; O -0.08 2.47 0.84; Sc 0.99 1.27 2.09; Sc -2.05 -1.44 0.97; Sc -0.77 -2.04 -1.81; Sc -1.92 0.92 -1.93; Sc 2.07 -2.03 0.48; O 0.81 -2.98 -0.93; O -3.15 -0.47 -0.54; Sc 1.18 1.49 -2.61; O 2.86 0.60 -1.76; O -2.73 2.22 -0.57"}, "highest_top": {"distance_from_the_lowest_site_Å": 5.4, "film's_bonds_changed_since_then": {"broken": {"Sc–O": 4}, "made": {"Sc–O": 6}}, "neighbours_Å": "O 1.80, O 1.89, O 2.52, Sc 2.79", "guest's_Bader_charge_e": 0.49, "cell's_moment_μB": 5.0, "guest's_Hirshfeld_moment_μB": 4.14, "highest_filled_level": {"over_the_film's_valence_edge_eV": 3.21, "share_on_the_guest": 0.32}, "film's_strain_energy_eV": 4.34, "atoms_within_3.6_Å_of_the_guest_xyz": "O -0.05 -1.36 -1.18; O 1.61 0.38 0.91; O 0.42 2.11 -1.30; Sc -2.44 0.30 1.33; Sc -2.03 -1.46 -1.33; Sc 2.42 -1.49 0.26; Sc 2.31 1.49 -0.84; Sc -0.71 2.96 0.27; O 2.71 -0.32 -1.46; O 1.45 -2.10 1.94; O -1.71 -1.30 2.45; O -2.15 2.22 1.52; O -3.45 -0.03 -0.38; O 0.49 2.85 1.95"}, "hops": [{"top_eV": 1.75, "neighbours_at_the_top_Å": "O 1.91, O 2.00, O 2.08, Sc 2.49, Sc 2.53, O 2.58", "next_site_eV": 0.48, "neighbours_there_Å": "O 1.93, O 1.93, O 2.06", "guest_moves_Å": 3.3, "film's_largest_move_Å": 1.6}, {"top_eV": 1.79, "neighbours_at_the_top_Å": "O 1.89, O 1.94, O 2.28, O 2.37, O 2.46, Sc 2.56", "next_site_eV": 1.31, "neighbours_there_Å": "O 1.82, O 1.87, O 2.02", "guest_moves_Å": 2.8, "film's_largest_move_Å": 1.6, "lesser_sites_passed": 2}, {"top_eV": 1.85, "neighbours_at_the_top_Å": "O 1.80, O 1.89, O 2.52, Sc 2.79", "next_site_eV": 0.82, "neighbours_there_Å": "O 1.92, O 2.01, O 2.05, O 2.23, Sc 2.59", "guest_moves_Å": 2.2, "film's_largest_move_Å": 1.2, "lesser_sites_passed": 1}, {"top_eV": 1.71, "neighbours_at_the_top_Å": "O 2.05, O 2.08, O 2.15, Sc 2.52, O 2.58, Sc 3.03", "next_site_eV": 1.28, "neighbours_there_Å": "O 1.99, O 2.01, O 2.14, Sc 2.44, Sc 2.45, O 2.62", "guest_moves_Å": 2.5, "film's_largest_move_Å": 1.3, "lesser_sites_passed": 1}, {"top_eV": 1.55, "neighbours_at_the_top_Å": "O 2.05, O 2.20, O 2.33, O 2.40, Sc 2.44, Sc 2.55", "next_site_eV": 0.78, "neighbours_there_Å": "O 1.95, O 1.99, O 2.22, O 2.26, O 2.52, Sc 2.56, Sc 2.58, Sc 2.77", "guest_moves_Å": 2.0, "film's_largest_move_Å": 0.6, "lesser_sites_passed": 1}, {"top_eV": 1.23, "neighbours_at_the_top_Å": "O 1.87, O 1.98, O 2.06, Sc 2.51, O 2.57, Sc 2.57", "next_site_eV": 0.0, "neighbours_there_Å": "O 1.85, O 1.90, O 2.23, O 2.61", "guest_moves_Å": 2.2, "film's_largest_move_Å": 0.4}], "film's_bonds_changed_at_the_end": "none", "lasting_change_in_the_film_eV": 0.0}}}, "doubts": ["Some of these results are doubtful; see the notes after them."], "notes_on_the_results": {"doubts": ["At the highest top in cell 2, the state in r²SCAN, r²SCAN+rVV10, HSE06 and DD-PBE0 has a moment of about 5 μB, but the structure was found with 3.", "At the highest top in cell 2, the program questions the state or energy in PBEsol (changed_orbitals)."]}, "run_times": ["further relaxations at one charge, in r²SCAN at the searches' cutoff, in our DFT code, 2 runs (106 atoms): 110 to 139 s each on one H100.", "a stretch of the search for hops, in r²SCAN at the searches' cutoff, in our DFT code, 4 runs (106 atoms): 889 to 2,336 s each on one H100.", "bands that could complete a lower chain, in r²SCAN at the searches' cutoff, in our DFT code, 2 runs (106 atoms): 59 to 60 s each on one H100.", "single points in r²SCAN, with the search for lower states, in our DFT code, 8 runs (105 to 106 atoms): 83 to 1,361 s each on 8 vCPUs (AMD EPYC 9755).", "single points in r²SCAN, then r²SCAN+rVV10, then PBEsol, with the search for lower states, in our DFT code, 5 runs (106 atoms): 268 to 1,158 s each on 8 vCPUs (AMD EPYC 9755).", "single points in HSE06, then DD-PBE0, with the search for lower states, in our DFT code, 5 runs (106 atoms): 31 to 43 s each on one H100.", "relaxations of the film with the guest taken out, in r²SCAN at the searches' cutoff, in our DFT code, 2 runs (105 atoms): 220 to 365 s each on 4 vCPUs (AMD EPYC 9755)."]}